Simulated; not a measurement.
{"property": "capture of carriers at a defect's level", "host": "3C-SiC", "formula": "SiC", "space_group": "F-43m", "defect": "Au on a site of Si", "symbol": "Au_Si", "level": "(-1/-2)", "series": ["Capture at the levels of Au_Si in 3C-SiC", "Capture at the (-1/-2) level of Au_Si in 3C-SiC, alone and with a neighbouring defect", "Capture at the (-1/-2) level of defects on a site of Si in 3C-SiC", "Capture at the (-1/-2) level of Au on a group-IV site, in several hosts"], "method": "Every value is calculated by DFT, and not measured, in our plane-wave PAW DFT code. Each is under its method's name: the screened hybrid HSE06; DD-r²SCAN, which is r²SCAN with a share of 1/ε∞ = 0.153 of unscreened exact exchange; the middle-range hybrid HISS; or plain r²SCAN, whose gap is too narrow. The cell has 216 sites, on r²SCAN's lattice, with a shifted 2×2×2 k-mesh and smooth cutoffs centred on 390 eV (HSE06 and HISS) and 420 eV (DD-r²SCAN and r²SCAN). Each charge's start came from a search of many sites, shapes and spins in r²SCAN and HSE06. HSE06 relaxed those starts. To find two states that a downhill path joins, one charge's structure is then given the other charge and relaxed. Each method relaxed both states at those spins, and followed each along the line through the minima, with closed shells kept unpolarised. Lower electronic states were searched for at both minima's structures, and not at the other points. The points take a looser SCF tolerance than the default, which moved a test's energy by under 0.2 meV. Where the carrier leaves its orbital on the defect, the difference of the two curves is extended as a straight line. Levels have Kumagai and Oba's correction (Phys. Rev. B 89, 195205), and count from that method's own band edges. The ions beyond the cell are added, as a second vibration that a point charge displaces, to the relaxation energies, Huang–Rhys factors, light, barriers and cross-sections. Cross-sections follow Alkauskas, Yan and Van de Walle (Phys. Rev. B 90, 075202), on each method's anharmonic curves. All take HSE06's electron–phonon coupling with the bands within 26 meV of the edge, uncorrected for the cell's charge, and a point charge's Sommerfeld factor at HSE06's harmonic mean mass. That analysis is by our own code. There is no spin–orbit coupling, dispersion term, vibrational entropy or narrowing of the gap by vibrations.", "lab_check": {"result": "This kind missed most of the marks that were set before it was compared with measurements. Only its levels passed. The figures are HSE06's, mostly for Si, Ge and GaN, and no gate oxide or silicon nitride was checked.", "levels": "Passed in HSE06 and DD-r²SCAN, and missed in the other two. 55 of 57 were found, and missed by 0.13 eV on average (10% of the gap), and by up to 0.67. DD-r²SCAN's missed by 0.13, HISS's by 0.18 and r²SCAN's by 0.28. Differences within a host missed by 0.14 eV, which is 90% of their mean size, though those over 0.2 eV had the right sign in 93% of pairs. The only three in oxides (Ga₂O₃ and ZnO) were all about 0.4 eV too shallow (34 to 71% of their depth). HSE06's gaps of GaN and AlN are 8% too narrow, and the other hybrids' 5 to 16% too wide. Oxides' gaps may be further off.", "relaxation_energies": "Missed. 20 were too large by 0.17 eV on average (53% of the measured mean), as an offset and not a factor, and the other hybrids' were larger still. In GaN about 0.07 eV of that comes from how the measured ones are defined. Changes within a host were good to 28%, and those over 0.1 eV had the right sign in 96% of pairs. Ten phonon energies were 37% too low, largely as they leave out the ions beyond the cell.", "light": "Missed. All 16 energies were too low, by 0.45 eV on average (17%; DD-r²SCAN's missed by 12% and HISS's by 11%) and by up to 1.3 in ZnO, though changes over 0.2 eV within a host all had the right sign. Ten widths in GaN were within 11% on average, but their order was unreliable.", "cross_sections": "Missed badly. 30 of 44 got a value. The 16 that release under three times their relaxation energy were off by a median factor of 10, and by up to 10⁵. The other 14 were off by a median factor of about 6,000, and by up to 10¹⁰ or more, nearly all too low, as were all 7 at attractive centres.", "barriers": "Missed. The cross-sections' own had a value for only 11, which missed by 0.02 eV on average, or as much as their size. Of the 16 classical barriers on the curves, 8 were under 0.1 eV, and the rest were 0.12 to 2.3 eV. So a high barrier or a small cross-section here doesn't show that the real capture is slow."}, "known_error": "A random sample, of 69 levels of 25 defects, was repeated in HSE06 in a cell about twice as large, at one k-point. In gaps over 2 eV the levels moved by 0.3% of the gap on average, the relaxation energies by 1.5% of their mean and the barriers by 5% of theirs. In narrower gaps those were 1.3%, 7% and 27%, the last mostly in a few cases. Cross-sections typically moved under twofold, but at worst by over 10⁵ (in Ge). By the later, fuller set of those repeats, about one in nine distances between the minima, and one in seven Huang–Rhys factors, moved by 10% or more. Searching 26 crossings in all coordinates changed their barriers by about 20% of their mean, and lowered 5 by over 0.1 eV. In a small cell, VASP's HSE06 repeated 172 sums of the two relaxation energies to 0.3% of their mean in the wider gaps, and to 0.5% in the narrower. In one more it ended in another electronic state, and was 55% higher. A barrier that rests on an extended curve is rough. Searching 47 defects again, with three times the random moves, found a state that was over 0.1 eV lower at 5 of their 154 stable charges (3%), all in oxides.", "definitions": "Q is the mass-weighted distance along the straight line from the higher charge's minimum (x = 0) to the lower's (x = 1). A charge's relaxation energy is its energy at the other's structure above its own minimum. Its phonon energy is from the cell's curvature along Q about that minimum, and its Huang–Rhys factor counts the phonons in its relaxation. A barrier on the curves is the least classical energy at which the two states meet, with the carrier at its band's edge. Tunnelling or a crossing off the line can make a real activation energy far lower, and a repulsive centre's field adds to it. Marcus's is (released − λ)²/4λ, for the mean relaxation energy λ, where the two are within twofold. A capture is inverted if it releases more than the final charge's relaxation energy. Light's energies are vertical ones, between the level and that band's edge. They're given where they lie in the gap and both charges keep the carrier on the defect, and don't show that it glows. A width is at half height, for a Gaussian. It takes one vibration along the line for all those in the cell, and so is narrower than they would give wherever soft and stiff ones both take part. A cross-section is for direct capture by many phonons alone, into one final structure, and is the coefficient over √(3kT/m), with the density-of-states mass. It leaves out capture through excited or hydrogen-like states, other vibrations, Auger capture and light, so a real one can be far larger. The carrier is taken to be in its band, though many oxides trap holes by themselves. A host's atom between the sites, with an empty site beside it, has sometimes just swung aside by about 1 Å, with its bonds whole. A small v is a vacancy.", "notes_with_values_in_HSE06_unless_they_name_another_method": ["Some of these results are doubtful; see the notes after them."], "band_gap_eV": {"HSE06": 2.23, "DD-r²SCAN": 2.6, "HISS": 2.75, "r²SCAN": 1.72}, "level_above_valence_band_eV": {"HSE06": 2.15, "DD-r²SCAN": 2.34, "HISS": 2.48, "r²SCAN": 1.83}, "distance_between_the_minima_u½Å": {"HSE06": 0.92, "DD-r²SCAN": 0.94, "HISS": 0.99, "r²SCAN": 0.87}, "longest_move_of_an_atom_Å": {"HSE06": 0.05, "DD-r²SCAN": 0.05, "HISS": 0.05, "r²SCAN": 0.05}, "part_of_each_relaxation_energy_from_ions_beyond_the_cell_eV": 0.08, "states": [{"charge": -1, "net_spin_μB": 2, "structure_in_HSE06": "One Au lies on a 4-fold site of Si, with 4 C at 2.11 to 2.14 Å.", "relaxation_energy_eV": {"HSE06": 0.25, "DD-r²SCAN": 0.26, "HISS": 0.28, "r²SCAN": 0.22}, "phonon_energy_meV": {"HSE06": 40, "DD-r²SCAN": 40, "HISS": 41, "r²SCAN": 39}, "Huang_Rhys_factor": {"HSE06": 4.8, "DD-r²SCAN": 5.0, "HISS": 5.5, "r²SCAN": 4.2}}, {"charge": -2, "net_spin_μB": 1, "structure_in_HSE06": "One Au lies on a 4-fold site of Si, with 4 C at 2.14 to 2.15 Å.", "relaxation_energy_eV": {"HSE06": 0.25, "DD-r²SCAN": 0.26, "HISS": 0.28, "r²SCAN": 0.21}, "phonon_energy_meV": {"HSE06": 41, "DD-r²SCAN": 41, "HISS": 42, "r²SCAN": 40}, "Huang_Rhys_factor": {"HSE06": 4.7, "DD-r²SCAN": 4.9, "HISS": 5.4, "r²SCAN": 4.0}}], "electron_capture": {"reaction": "Au_Si(-1) + e⁻ → Au_Si(-2)", "centre": "repulsive", "energy_released_eV": {"HSE06": 0.07, "DD-r²SCAN": 0.26, "HISS": 0.27, "r²SCAN": -0.1}, "barrier_on_the_curves_eV": {"HSE06": 0.03, "DD-r²SCAN": 0.0, "HISS": 0.0}, "Marcus's_barrier_eV": {"HSE06": 0.03, "DD-r²SCAN": 0.0, "HISS": 0.0, "r²SCAN": 0.12}, "absorbed_light_that_frees_the_carrier_eV": {"HSE06": 0.32, "DD-r²SCAN": 0.51, "HISS": 0.55, "r²SCAN": 0.12}, "direct_multiphonon_cross_section_at_300_K_cm²": {"HSE06": 2.7e-17, "r²SCAN": 4.9e-18}, "in_HSE06": {"coupling_eV_per_u½Å": 0.1, "coupling_taken_at": "Au_Si(-1)", "Sommerfeld_factor_at_300_K": 0.018, "coefficient_at_300_K_cm³_per_s": 5.5e-10, "cross_section_cm²": {"150 K": 6.6e-18, "450 K": 5.3e-17}, "its_activation_energy_near_300_K_eV": 0.05}}, "hole_capture": {"reaction": "Au_Si(-2) + h⁺ → Au_Si(-1)", "centre": "attractive", "energy_released_eV": {"HSE06": 2.15, "DD-r²SCAN": 2.34, "HISS": 2.48, "r²SCAN": 1.83}, "barrier_rests_on_an_extended_curve_in": "HSE06, DD-r²SCAN, HISS and r²SCAN", "barrier_on_the_curves_eV": {"HSE06": "over 2.5", "DD-r²SCAN": "over 2.5", "HISS": "over 2.5", "r²SCAN": "over 2.5"}, "Marcus's_barrier_eV": {"HSE06": "over 2.5", "DD-r²SCAN": "over 2.5", "HISS": "over 2.5", "r²SCAN": "over 2.5"}, "emitted_light_eV": {"HSE06": 1.91, "DD-r²SCAN": 2.09, "HISS": 2.2, "r²SCAN": 1.61}, "its_width_at_0_K_eV": {"HSE06": 0.29, "DD-r²SCAN": 0.3, "HISS": 0.31}, "absorbed_light_that_frees_the_carrier_eV": {"DD-r²SCAN": 2.6}, "doubts_on_the_cross_section": "In HSE06 the capture releases over three times its relaxation energy, where one vibration gives far too little, and other routes usually take over. An attractive centre often captures much faster through its hydrogen-like states.", "direct_multiphonon_cross_section_at_300_K_cm²": {"HSE06": "under 1e-24", "DD-r²SCAN": "under 1e-24", "HISS": "under 1e-24", "r²SCAN": "under 1e-24"}, "in_HSE06": {"coupling_eV_per_u½Å": 0.014, "coupling_taken_at": "Au_Si(-1)", "Sommerfeld_factor_at_300_K": 22.0}}, "agreement_between_methods": {"the_level_lies": {"in the gap's upper half": "HSE06, DD-r²SCAN and HISS", "outside the gap": "r²SCAN"}, "the_lower_barrier_on_the_curves_is": {"the electron's": "HSE06, DD-r²SCAN, HISS and r²SCAN"}, "the_electron's_capture_is": {"not inverted": "HSE06, HISS and r²SCAN", "inverted": "DD-r²SCAN"}, "the_hole's_capture_is": {"inverted": "HSE06, DD-r²SCAN, HISS and r²SCAN"}, "range_of_λ_among_the_hybrids_as_percent_of_its_mean": 13}, "atoms_in_HSE06": {"orbital_that_takes_the_carrier": "By Löwdin's projections at x = 0.5 and one k-point, which can make like atoms differ, it has 24% on C2 (mostly p), 23% on C3 (mostly p) and 20% on Au1 (mostly d), and 4% on the half of the atoms that is furthest from the defect.", "bonds_and_near_distances_that_change_most_Å_from_-1_to_-2": ["Si2–C2 1.849 → 1.802", "Si4–C3 1.849 → 1.803", "C1–Au1 2.113 → 2.145", "Si1–C2 1.848 → 1.819", "Si5–C3 1.827 → 1.802", "Si3–C3 1.848 → 1.825"], "columns": "atom | place at x = 0, in Å from the defect's middle | move to x = 1, in Å | moments at x = 0 and 1, in μB | Bader charges likewise", "nearest_atoms": ["Au1 | 0.00 0.00 0.00 | 0.02 0.02 -0.04 | 0.48 0.26 | 0.17 0.08", "C1 | -1.21 -1.22 1.23 | 0.01 0.02 0.01 | 0.03 0.04 | -2.55 -2.56", "C2 | -1.16 1.27 -1.27 | -0.04 0.02 0.00 | 0.23 0.03 | -2.35 -2.57", "C3 | 1.27 -1.17 -1.26 | 0.03 -0.03 0.00 | 0.25 0.05 | -2.33 -2.55", "C4 | 1.27 1.26 1.17 | 0.00 -0.01 0.03 | 0.25 0.25 | -2.33 -2.34", "Si1 | -2.15 0.03 -2.22 | 0.00 0.02 0.01 | 0.04 0.02 | 2.86 2.86", "Si2 | -2.15 2.22 -0.03 | 0.00 -0.01 -0.01 | 0.04 0.00 | 2.86 2.87", "Si3 | 0.04 -2.16 -2.22 | 0.03 0.01 0.01 | 0.04 0.03 | 2.86 2.86", "Si4 | 2.23 -2.16 -0.03 | 0.00 0.00 -0.01 | 0.04 0.00 | 2.86 2.87", "Si5 | 2.24 0.04 -2.23 | -0.01 -0.03 0.01 | 0.02 0.00 | 2.87 2.87"]}, "curves_in_HSE06": {"columns": "x | Q in u½Å | the cell's energy in eV above its own minimum, of Au_Si(-1) | of Au_Si(-2). Brackets mark a point that the curve leaves out, as one charge's electrons are changing their state there or before it, and a dash one that wasn't obtained.", "points": ["-4.06 | -3.75 | 2.592 | –", "-2.96 | -2.73 | 1.394 | –", "-1.92 | -1.78 | 0.596 | –", "-0.92 | -0.85 | 0.138 | (0.490)", "0.00 | 0.00 | 0.000 | 0.166", "0.25 | 0.23 | 0.010 | 0.094", "0.50 | 0.46 | 0.041 | 0.042", "0.75 | 0.69 | 0.093 | 0.011", "1.00 | 0.92 | 0.166 | 0.000", "1.91 | 1.76 | (0.469) | 0.147", "2.82 | 2.60 | – | 0.613", "3.72 | 3.43 | – | 1.412", "4.64 | 4.28 | – | 2.612"]}, "host_crystal": {"primitive_cell_Å": ["2.1783 -2.1783 0.0000", "-2.1783 0.0000 -2.1783", "2.1783 2.1783 0.0000"], "supercell_matrix": [[-3, 0, 3], [-3, 0, -3], [-3, -6, -3]], "nearest_image_Å": 13.1, "means_over_directions_in_r²SCAN": {"optical_permittivity": 6.55, "static_permittivity": 9.86, "mean_longitudinal_optical_phonon_meV": 121}, "masses_of_one_band_and_valley_in_HSE06": {"electron": {"density_of_states": 0.32, "harmonic_mean": 0.28}, "hole": {"density_of_states": 1.7, "harmonic_mean": 0.46}}}, "notes_on_the_results": {"notes_with_values_in_HSE06_unless_they_name_another_method": ["In the search for starts Au_Si(-1) had another spin within 0.1 eV, so its spin is undecided.", "In r²SCAN the level lies outside the gap, so one of the two charges would give up its carrier to a band.", "In r²SCAN the carrier changes its orbital on the defect between the minima. The curves keep to one orbital, so barriers beyond that change are less sure."]}, "run_times": ["HSE06 relaxation and search for lower electronic states in our DFT code, 3 runs (216 atoms): 49 to 83 s each on one H100.", "HSE06 in our DFT code: both charges' relaxations, the points of both curves, and the searches for lower electronic states (216 atoms): 505 s on one H100.", "HSE06 relaxation of the perfect supercell, and band edges in the primitive cell, in our DFT code (216 atoms): 14 s on one H200.", "HSE06 electron–phonon couplings with the band edges in our DFT code (216 atoms): 117 s on one H100.", "DD-r²SCAN in our DFT code: both charges' relaxations, the points of both curves, and the searches for lower electronic states (216 atoms): 615 s on one H100.", "DD-r²SCAN relaxation of the perfect supercell, and band edges in the primitive cell, in our DFT code (216 atoms): 22 s on one H100.", "HISS in our DFT code: both charges' relaxations, the points of both curves, and the searches for lower electronic states (216 atoms): 539 s on one H100.", "HISS relaxation of the perfect supercell, and band edges in the primitive cell, in our DFT code (216 atoms): 27 s on one H200.", "r²SCAN in our DFT code: both charges' relaxations, the points of both curves, and the searches for lower electronic states (216 atoms): 2,514 s on 32 vCPUs (AMD EPYC 9755).", "r²SCAN relaxation of the perfect supercell, and band edges in the primitive cell, in our DFT code (216 atoms): 41 s on 32 vCPUs (AMD EPYC 9755)."]}